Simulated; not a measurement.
{"formula": "Be4MnSe5", "space_group": "I-4", "property": "effective masses", "method": {"name": "r²SCAN without spin–orbit coupling or phonons, as the bare bands' conductivity masses, averaged over each edge's carriers at 300 K", "program": "The DFT code and BoltzTraP2 26.3.1", "known_error": "We have no test on magnets, whose masses depend strongly on the functional."}, "notes": ["A carrier's mass is the harmonic mean over directions.", "The distance to the next band is the least at one k-point, among the states within 0.1 eV of the edge.", "The masses are averaged over magnetic domains.", "The moments are held in their order, which a real crystal may have lost at 300 K. Another order, even of nearly the same energy, can halve or double a heavy mass.", "The remaining notes are on the crystal's structure and ground state.", "r²SCAN can choose the wrong magnetic order, or give one to a crystal that really has none."], "caution": "The crystal's structure or ground state is in some doubt; see the notes after the results.", "structure": {"cell": {"a": 8.366, "c": 5.327}, "sites": [["Be", "8g", 0.0993, 0.3055, 0.502], ["Mn", "2a", 0, 0, 0], ["Se", "2c", 0, 0.5, 0.25], ["Se", "8g", 0.1095, 0.7848, 0.7233]], "relaxed_in": "r²SCAN", "starting_structure": "a calculated one, made by putting other elements into a structure from the Materials Project or the Crystallography Open Database and relaxing it with the learned potential PET-OMat"}, "values": {"electron_mass_mₑ": 1.0, "electron_masses_by_direction_mₑ": {"in the ab plane": 1.1, "along c": 0.97}, "electron_density_of_states_mass_mₑ": 1.3, "effective_density_of_conduction_states_at_300_K_per_cm3": 3.7e+19, "distance_to_the_next_conduction_band_of_its_spin_eV": 0.12, "hole_mass_mₑ": 1.2, "hole_masses_by_direction_mₑ": {"in the ab plane": 1.1, "along c": 1.5}, "hole_density_of_states_mass_mₑ": 2.5, "effective_density_of_valence_states_at_300_K_per_cm3": 1e+20, "distance_to_the_next_valence_band_of_its_spin_eV": 0.0}, "ground_state": {"method": "r²SCAN", "program": "dft", "energy_above_hull_meV_per_atom": 36, "magnetic_order": "antiferromagnetic"}, "notes_on_the_results": {"notes": ["The magnetic cell is twice as large as the crystal's primitive cell. That folds the bands, so the next band can be the same one, brought from another wavevector.", "The remaining notes are on the crystal's structure and ground state.", "Without a U, the gap in r²SCAN of a compound with moments on an open d shell can be several times too narrow."]}, "run_times": {"this_property": ["r²SCAN single point with band energies, 6 runs (20 atoms, 128 k-points, spin-polarised): from 32 s (bands at 1 k-point) to 2.9 min (bands at 320 k-points) on 16 vCPUs (Intel Xeon), summing to 10 min.", "BoltzTraP2, band interpolation and Boltzmann transport (20 atoms, 14 bands, 595 irreducible k-points): 11 s on 4 vCPUs (Intel Xeon).", "Together these used 2.7 vCPU-hours."]}}